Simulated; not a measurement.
{"formula": "C13H9CdNO4", "space_group": "C2/c", "property": "relaxed structure and formation energy", "method": {"name": "r²SCAN+rVV10", "program": "dft", "known_error": "On molecular and organic crystals with hydrogen in our tests, none with a Hubbard U, it put 14 formation energies 0.1 eV per atom below their measured enthalpies, and made volumes 5% too small, on average. Its competing phases and elements may have used any of our builds. Put on one zero, their energies agreed within 0.13 meV per atom in nine of ten, but about one magnetic run in fifty ended in another state."}, "notes": ["The hull is built from a list of measured and predicted phases of these elements, in the same method. Most of those were relaxed by a learned potential and then loosely by DFT, which in a few left the potential's cell as it was.", "The formation energy leaves out zero-point energy, which matters with so much hydrogen.", "An organic compound can lie far above the hull and still keep, since its bonds change only over high barriers.", "The groups are judged by their atoms' distances, and leave out bonds to metals.", "A label such as H1 counts that element's sites, in the structure's order.", "The formation energy is relative to N₂ molecules, H₂ molecules, hcp Cd, graphite and O₂ molecules.", "Our list of phases has no other structure of this formula, so none was compared.", "The gap in r²SCAN+rVV10 is typically 20 to 30% too narrow, by our tests."], "caution": "Some of these results are doubtful; see the notes after them.", "structure": {"cell": {"a": 16.507, "b": 10.045, "c": 7.726, "beta": 108.61}, "sites": [["N", "4e", 0, 0.2083, 0.25], ["H", "4e", 0, 0.5928, 0.25], ["H", "8f", 0.0896, 0.2171, 0.1151], ["H", "8f", 0.0954, 0.4641, 0.1147], ["H", "8f", 0.189, 0.3706, 0.7092], ["H", "8f", 0.2063, 0.0168, 0.4168], ["Cd", "4e", 0, 0.9804, 0.25], ["C", "4e", 0, 0.4847, 0.25], ["C", "8f", 0.0504, 0.2761, 0.1752], ["C", "8f", 0.0531, 0.4139, 0.1754], ["C", "8f", 0.1239, 0.125, 0.631], ["C", "8f", 0.1911, 0.1882, 0.5679], ["C", "8f", 0.2159, 0.3193, 0.6169], ["C", "8f", 0.2259, 0.1188, 0.4519], ["O", "8f", 0.0943, 0.012, 0.565], ["O", "8f", 0.0973, 0.1841, 0.746]], "relaxed_in": "r²SCAN+rVV10", "before_relaxation": {"source": "a measured one from the Crystallography Open Database", "space_group": "C2/c", "cell": {"a": 16.988, "b": 9.999, "c": 7.848, "beta": 104.58}, "sites": [["N", "4e", 0, 0.2111, 0.25], ["H", "4e", 0, 0.5826, 0.25], ["H", "8f", 0.0856, 0.2291, 0.1221], ["H", "8f", 0.0907, 0.4639, 0.1276], ["H", "8f", 0.1914, 0.362, 0.7007], ["H", "8f", 0.2049, 0.0351, 0.4018], ["Cd", "4e", 0, 0.983, 0.25], ["C", "4e", 0, 0.4866, 0.25], ["C", "8f", 0.0501, 0.2787, 0.1765], ["C", "8f", 0.0524, 0.4171, 0.1771], ["C", "8f", 0.1198, 0.1258, 0.6207], ["C", "8f", 0.1884, 0.1889, 0.5596], ["C", "8f", 0.2154, 0.3163, 0.6186], ["C", "8f", 0.2234, 0.1231, 0.442], ["O", "8f", 0.0904, 0.0162, 0.5514], ["O", "8f", 0.0939, 0.181, 0.7372]]}}, "values": {"formation_energy_eV_per_atom": -0.315, "energy_above_hull_meV_per_atom": 181, "cohesive_energy_eV_per_atom": 5.27, "band_gap_eV": 3.55, "gap_is_direct": false, "least_direct_gap_eV": 3.57, "density_g_per_cm3": 1.95, "volume_Å3_per_atom": 10.84, "magnetic_order": "none", "covalent_groups_of_non_metals_per_formula_unit": {"C5H5N": 1, "C8H4O4": 1}, "dimensions_of_bonding": 3, "is_polar": false, "nearest_neighbours_Å": {"H–C": 1.08, "C–O": 1.26, "N–C": 1.34, "C–C": 1.38, "N–Cd": 2.29}, "neighbours": {"N": "2 C at 1.34 Å (119° apart) and 1 Cd at 2.29 Å", "H1, H2, H3, H4 and H5": "1 C at 1.08 to 1.09 Å", "Cd": "1 N at 2.29 Å and 6 O (2 at 2.31, 2 at 2.43 and 2 at 2.46 Å)", "C1, C3, C6 and C7": "1 H at 1.08 to 1.09 Å and 2 C at 1.38 to 1.40 Å (C–C–C 118 to 120°)", "C2": "1 H at 1.08 Å, 1 N at 1.34 Å and 1 C at 1.38 Å (N–C–C 122°)", "C4": "2 O at 1.26 and 1.28 Å (122° apart) and 1 C at 1.49 Å", "C5": "3 C (2 at 1.40 and 1 at 1.49 Å)", "O1": "1 C at 1.28 Å and 2 Cd at 2.43 and 2.46 Å", "O2": "1 C at 1.26 Å and 1 Cd at 2.31 Å (C–O–Cd 94°)"}, "shortest_distances_of_other_pairs_Å": {"Cd–C": 2.71, "Cd–Cd": 3.88}, "lowest_mixture_of_other_formulas": [{"formula": "C", "share_of_atoms": 0.464}, {"formula": "NH3·H2O", "space_group": "Pbca", "share_of_atoms": 0.25, "formation_energy_eV_per_atom": -0.675}, {"formula": "Cd(OH)2", "space_group": "Cm", "share_of_atoms": 0.179, "formation_energy_eV_per_atom": -1.19, "structure_is_from": "the Materials Project"}, {"formula": "H2O", "space_group": "R-3", "share_of_atoms": 0.107, "formation_energy_eV_per_atom": -1.067, "structure_is_from": "the Materials Project"}], "energy_above_that_mixture_meV_per_atom": 181}, "measured": ["Measured at an unlisted temperature: a = 16.988 Å, b = 9.999 Å, c = 7.848 Å and β = 104.58° (Fun et al., Journal of the Chemical Society, Dalton Transactions, 1999; COD 7027387). The relaxed volume is 5.9% smaller. In the measured cell, the relaxed fractional coordinates put every atom but H within 0.12 Å of its measured place, and every H within 0.22 Å. A measured place of H is often rough, above all where it was found with X-rays, which hardly see H and put it too near the atom that it is bonded to."], "notes_on_the_results": {"notes": ["DFT reaches this structure both by itself and after a learned potential has taken the relaxation's first steps. No distortion of lower symmetry was looked for, except any that an order of spins or orbitals brings, so the crystal may be unstable against one.", "Its volume ends 6% smaller than in the measured structure from which it began.", "Through its 1 N and 6 O, Cd shares edges with 2 Cd. That count leaves out C.", "No moments survive from a start with parallel spins.", "The band gap is indirect, from Γ to the zone-boundary point k = (1, 0, 0). The least direct gap lies at a point near k = (0.67, 0, −0.07). Here k is in the reciprocal axes of the conventional cell."]}, "run_times": {"relaxation_and_ground_state": ["The learned potential PET-MAD, first guess at the structure, which DFT may not use (56 atoms): 33 s on 4 vCPUs (AMD EPYC).", "r²SCAN+rVV10 single point, 3 runs (56 atoms): from 16 s (72 k-points) to 28 s (24 k-points, spin-polarised) on 16 vCPUs (AMD EPYC), summing to 62 s.", "r²SCAN+rVV10 relaxation, 3 runs (56 atoms): from 11 s (24 k-points, 2 steps) to 32 s (24 k-points, 10 steps) on 16 vCPUs (AMD EPYC), summing to 57 s.", "r²SCAN+rVV10 single point with band energies, 2 runs (56 atoms, 24 k-points): 14 s (bands at 22 k-points) and 30 s (bands at 68 k-points) on 16 vCPUs (AMD EPYC).", "Together these used 46 vCPU-minutes."]}}